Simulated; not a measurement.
{"formula": "C12H8CuN5S2", "space_group": "P-1", "property": "spin–orbit splittings at the band edges", "method": {"name": "r²SCAN with spin–orbit coupling", "program": "dft", "known_error": "In our tests on 11 semiconductors with no atom heavier than tellurium, r²SCAN's split-off energies were typically 5% under the measured ones (in Carrier and Wei, arXiv:cond-mat/0403409), while its gaps are usually too narrow, and its spin splittings have had only one test against measurement (Sakano et al., arXiv:1205.3005)."}, "notes": ["The bands, and so the gap, were made self-consistent with spin–orbit coupling, with no atom moved.", "The crystal has an inversion, which with time reversal keeps every level twofold, so no band's spins are split.", "Coordinates of k are in the reciprocal axes of the conventional cell.", "The remaining notes are on the crystal's structure and ground state.", "r²SCAN+rVV10 puts Cu's and Ag's filled d levels too high, so such a compound's gap is typically 0.6 to 1.1 eV too narrow, and can close."], "values": {"r²SCAN_gap_without_the_coupling_eV": 2.09, "r²SCAN_gap_with_the_coupling_eV": 2.08, "valence_top_at": "zone-boundary point k = (0, 0, 0.5)", "conduction_bottom_at": "zone-boundary point k = (0, 0, 0.5)", "valence_spin_splitting_meV": 0, "valence_spin_splitting_coefficient_α_eV_Å": 0, "conduction_spin_splitting_meV": 0, "conduction_spin_splitting_coefficient_α_eV_Å": 0}, "structure": {"cell": {"a": 7.616, "b": 9.523, "c": 9.529, "alpha": 84.75, "beta": 85.14, "gamma": 68.6}, "sites": [["Cu", "2i", 0.047, 0.1754, 0.344], ["C", "2i", 0.1232, 0.8163, 0.0423], ["C", "2i", 0.1856, 0.5087, 0.6108], ["C", "2i", 0.179, 0.7094, 0.9411], ["C", "2i", 0.1955, 0.6735, 0.421], ["C", "2i", 0.2213, -0.01, 0.6883], ["C", "2i", 0.2605, 0.8626, 0.0878], ["C", "2i", 0.3081, 0.3854, 0.5406], ["C", "2i", 0.3222, 0.5581, 0.3453], ["C", "2i", 0.3778, 0.4112, 0.4059], ["C", "2i", 0.4464, 0.7968, 0.0355], ["C", "2i", 0.4739, 0.0257, 0.3254], ["C", "2i", 0.4864, 0.6865, 0.9395], ["N", "2i", 0.0924, 0.9556, 0.6717], ["N", "2i", 0.1261, 0.65, 0.5524], ["N", "2i", 0.3118, 0.0749, 0.3558], ["N", "2i", 0.3547, 0.6449, 0.8902], ["N", "2i", 0.3504, 0.0407, 0.7143], ["H", "2i", -0.0225, 0.8625, 0.0826], ["H", "2i", 0.1463, 0.7901, 0.3787], ["H", "2i", 0.2224, 0.9472, 0.1651], ["H", "2i", 0.3491, 0.2729, 0.5924], ["H", "2i", 0.3788, 0.5823, 0.2418], ["H", "2i", 0.3694, 0.3707, 0.101], ["H", "2i", 0.4786, 0.3188, 0.3499], ["H", "2i", 0.4417, 0.1717, 0.9301], ["S", "2i", 0.0089, 0.3271, 0.1312], ["S", "2i", 0.1121, 0.4675, 0.7869]], "relaxed_in": "r²SCAN+rVV10", "starting_structure": "a measured one from the Crystallography Open Database"}, "ground_state": {"method": "r²SCAN+rVV10", "program": "dft", "energy_above_hull_meV_per_atom": 280, "magnetic_order": "none"}, "notes_on_the_results": {"notes": ["Without the coupling, neither edge is a threefold level that lies clear of the other bands, so no split-off energy is given.", "The remaining notes are on the crystal's structure and ground state.", "Its volume ends 8% smaller and its cell's c ends 7% shorter than in the measured structure from which it began. The calculation leaves out thermal and zero-point expansion."]}, "run_times": {"this_property": ["r²SCAN single point, 2 runs (56 atoms): 11 s (18 k-points) and 26 s (72 k-points) on 16 vCPUs (AMD EPYC).", "r²SCAN single point with band energies, 2 runs (56 atoms, 18 k-points): 15 s (bands at 24 k-points) and 29 s (bands at 95 k-points) on 16 vCPUs (AMD EPYC).", "r²SCAN+SOC single point with band energies (56 atoms, 18 k-points, with a search for the band edges over many further k-points): 46 s on 16 vCPUs (AMD EPYC).", "Together these used 34 vCPU-minutes."]}}